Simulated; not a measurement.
{"formula": "Tl2BeSnSe4", "space_group": "I-4", "property": "orbital make-up of the electronic states", "method": {"name": "r²SCAN+rVV10, with Löwdin's projections of the states", "program": "our DFT code", "known_error": "In our tests on 61 crystals, our DFT code and VASP agreed within 0.05 eV on a centre and 1 point on a share nine times in ten, but another choice of orbitals often changes a share by 10 to 60% of itself, and typically moves a centre by 0.1 eV, or by 0.3 for an early metal's d and 0.7 for a metal's p."}, "notes": ["Our DFT code projects the states on free atoms' orbitals, made orthogonal by Löwdin's method, and our own script averages over energy, so counts and shares are approximate.", "A shell's centre is the mean energy of the middle 80% of its filled states, over all its element's atoms, and its marks are the means around their 10% and 90% points. Its count includes its share of the bonds, so a formally empty shell has one too.", "Energies are from the valence-band top, and states are counted down to −17 eV. A shell may have gaps between its marks, so its centre is a mean and needn't be a level. Weight in a distant band can pull a mark far out, and the centre too.", "The shares of the highest filled and the lowest empty state are means over any states that are degenerate with them. Those within 0.3 eV can differ, since a flatter band nearby can outweigh that state.", "The rest of the states lies in shells that aren't named, such as most elements' outer s, or in no orbital, as between the atoms.", "These states are calculated without spin–orbit coupling, which would split Se 4p, Sn 5p and Tl 6p.", "The remaining notes are on the crystal's structure and ground state.", "The gap in r²SCAN+rVV10 is typically 20 to 30% too narrow, by our tests.", "With spin–orbit coupling a gap in r²SCAN+rVV10 is usually too narrow, so it needn't be nearer the real one than the gap without."], "values": {"filled_shells": {"Tl 6s": {"electrons_per_atom": 1.9, "centre_eV": -4.48, "lower_mark_eV": -5.8, "upper_mark_eV": -0.9}, "Tl 6p": {"electrons_per_atom": 0.9, "centre_eV": null, "lower_mark_eV": null, "upper_mark_eV": -1.2}, "Sn 5s": {"electrons_per_atom": 1.3, "centre_eV": -7.99, "lower_mark_eV": -13.5, "upper_mark_eV": -4.7}, "Sn 5p": {"electrons_per_atom": 2.1, "centre_eV": null, "lower_mark_eV": null, "upper_mark_eV": -1.6}, "Se 4p": {"electrons_per_atom": 4.5, "centre_eV": -2.41, "lower_mark_eV": -5.5, "upper_mark_eV": -0.8}}, "shares_within_0.3_eV_of_the_valence_band_top_percent": {"Se 4p": 75, "Tl 6s": 19, "Tl 6p": 2, "Sn 5p": 1, "the rest": 3}, "shares_within_0.3_eV_of_the_conduction_band_bottom_percent": {"Se 4p": 43, "Sn 5s": 24, "Tl 6p": 17, "Sn 5p": 2, "Tl 6s": 1, "the rest": 13}, "shares_of_the_highest_filled_state_percent": {"Se 4p": 77, "Tl 6s": 19, "the rest": 2}, "shares_of_the_lowest_empty_state_percent": {"Se 4p": 38, "Sn 5s": 24, "Tl 6p": 22, "Sn 5p": 1, "Tl 6s": 1, "the rest": 14}}, "structure": {"cell": {"a": 7.267, "c": 8.278}, "sites": [["Tl", "2a", 0, 0, 0], ["Tl", "2c", 0, 0.5, 0.25], ["Be", "2b", 0, 0, 0.5], ["Sn", "2d", 0, 0.5, 0.75], ["Se", "8g", 0.1601, 0.2334, 0.6069]], "relaxed_in": "r²SCAN+rVV10", "starting_structure": "a calculated one from the Alexandria database"}, "ground_state": {"method": "r²SCAN+rVV10", "program": "our DFT code", "energy_above_hull_meV_per_atom": 59, "magnetic_order": "none"}, "notes_on_the_results": {"notes": ["Part of Tl 6p lies far down, among the s bands, which pull its lower mark down to −13.0 eV, and can pull its centre too, which comes out at −3.88 eV, so neither is given as a value.", "Part of Sn 5p lies far down, among the s bands, which pull its lower mark down to −12.8 eV, and can pull its centre too, which comes out at −4.92 eV, so neither is given as a value."]}, "run_times": {"this_property": ["Our DFT code, r²SCAN+rVV10 single point with density of states (8 atoms, 5×5×5 k-mesh, 11×11×11 k-mesh for the density of states): 55 s on 16 vCPUs (Intel Xeon)."]}}